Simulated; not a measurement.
{"series": "B in place of the Si on the dangling bonds in a stack of HfO₂/SiO₂ on Si(001)", "what_changes": "the site", "about": "These values are gathered from the members' own records, and the series may have further members that aren't given here. A pair of members is compared in the methods that have both. The methods disagree on it if two put it in opposite orders, each by more than any stated margin, and it's otherwise too close to tell if one is within that margin. Signs are counted likewise. A percentage is null where the mean size is within the margin. Agreement between methods doesn't show that they're right.", "quantities": [{"quantity": "the energy that passivation takes up, in eV, with atoms exchanged with their elements and the Fermi level at mid-gap in Si", "methods_and_checks": ["Plane-wave PAW DFT, with waves that fade out about a cutoff of 510 eV and end at 561, the one k-point (¼, ¼, ¼) and 0.01 eV of Gaussian smearing. The meta-GGA r²SCAN and the screened hybrid HSE06 each relaxed all the atoms, at a fixed lattice. The learned potential PET-MAD proposed the forms. Each defect is in its lowest held charge, and a group such as OH is whole unless a note says otherwise. A layer's band edges are calculated apart, in the same functional on a k-mesh, and lined up by the potential at its inner atoms. They are the bulk material's, and lack a thin layer's confinement, though a monolayer's are those of the lone sheet. A crystal's have r²SCAN's shift from spin–orbit coupling, which nothing else has, and a glass's lie in the tails of its bands. Against 10 measured activation energies of H₂'s reaction with dangling bonds and of the H's loss, with zero-point terms, HSE06 was 0.35 eV off on average (16% of their size). That missed our marks, but beat predicting no change between like cases. The others' mean misses were: HISS 0.36 eV (17%), r²SCAN 0.39 eV (18%). At the Si and Ge of a channel, its barriers counted from H₂ in the gas were on average 0.33 eV too low (21%), and its energies to free an H atom 0.48 eV too high (18%). Some of the measured barriers count from H₂ dissolved in the oxide, which could move that first error by 0.1 eV (6%) either way. Those are all in Si, SiGe, SiC or SiO₂, and no other material's, passivant's or step's energy was checked. r²SCAN's anharmonic X–H stretches were on average 2.6% from 12 measured ones, some of them on free surfaces. That failed our check, as it did no better between like cases than predicting no change. Against 10 measured levels of dangling bonds at Si and SiC under SiO₂, HSE06 was 0.58 eV off on average (28% of the gap). That failed our check, as it did no better between like cases than predicting no change. On Si its +1/0 levels were on average 0.31 eV too low (28%), and its 0/−1 levels 0.13 eV too high (12%). On SiC those of a C adatom over a second-layer C, which may not be the measured centre, were 2.01 eV too high (62%). Against 46 measured levels of main-group defects in bulk crystals, placed in the middle of such stacks' channels, HSE06 gave a value for 43, and was 0.13 eV off on average (7% of the gap). That missed our marks, but beat predicting no change between like cases. Against 24 measured levels of transition metals placed likewise, HSE06 was 0.18 eV off on average (13% of the gap). That passed our check. Against 9 measured levels in insulators, which are less surely assigned, HSE06 gave a value for 7, and was 0.54 eV off on average (8% of the insulator's calculated gap), mostly too low. That missed our marks, but beat predicting no change between like cases. Against 36 measured valence offsets at insulators, HSE06 was 0.73 eV off on average (36% of their size), mostly too low. That missed our marks, but beat predicting no change between like cases. HSE06's isotropic hyperfine couplings were a median of 22% from 9 measured ones. That missed our marks, but beat predicting no change between like cases. For HfO₂/SiO₂ on Si(001), the HSE06 barrier for holes from Si into amorphous SiO₂, as a mean over its interfaces, is 0.61 eV (14%) under the median of 4 laboratories' measurements. For HfO₂/SiO₂ on Si(001), the HSE06 barrier for holes from amorphous HfO₂ into amorphous SiO₂, as a mean over its interfaces, is 0.54 eV (53%) under the median of 2 laboratories' measurements. For HfO₂/SiO₂ on Si(001), the HSE06 barrier for electrons from the valence edge of Si into amorphous SiO₂, as a mean over its interfaces, is 0.63 eV (15%) under the median of 2 laboratories' measurements. "], "members": [{"member": "a dangling bond on Si, backed by two Si and one O, at H102, 0.6 Å into the Si from interface 1, the upper (001) face of Si under SiO₂", "note": "With the passivant: In HSE06's charge +2 and +1 every held start rebonded, so that the defect left the site at which it was made, or spread into the glass. A level to a charge that stayed includes that rearrangement, which needn't be undone when the carrier returns.", "HSE06": -0.37, "HISS": -0.3, "r²SCAN": -0.28}, {"member": "a dangling bond on Si, backed by two Si and one O, at H114, 0.5 Å into the Si from interface 4, the lower (001) face of Si under SiO₂", "HSE06": -0.36, "HISS": -0.3, "r²SCAN": -0.29}], "agreement": {"margin": 0.05, "all methods": {"on_each_member's_sign": {"agree": 2, "disagree": 0}, "on_each_pair's_order": {"agree": 0, "disagree": 0, "too_close_to_tell": 1}}, "HISS against HSE06": {"on_each_member's_sign": {"agree": 2, "disagree": 0}, "on_each_pair's_order": {"agree": 0, "disagree": 0, "too_close_to_tell": 1}, "mean_difference": 0.065, "mean_absolute_difference_as_percent_of_the_mean_size": 17.8, "mean_absolute_difference_in_changes_between_members_as_percent_of_their_mean_size": null}, "r²SCAN against HSE06": {"on_each_member's_sign": {"agree": 2, "disagree": 0}, "on_each_pair's_order": {"agree": 0, "disagree": 0, "too_close_to_tell": 1}, "mean_difference": 0.08, "mean_absolute_difference_as_percent_of_the_mean_size": 21.9, "mean_absolute_difference_in_changes_between_members_as_percent_of_their_mean_size": null}}}]}